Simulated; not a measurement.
{"formula": "MoSeS", "space_group": "R3m", "property": "phonon spectrum", "method": {"name": "harmonic phonons by finite displacements in r²SCAN+rVV10", "program": "The DFT code for the forces and phonopy 4.13 for the interpolation, with our own scripts for the force constants and sums", "known_error": "In our tests of r²SCAN on insulators without moments, the highest optical frequency at Γ, without any longitudinal shift, was typically 1.3% from the measured one (91 crystals) and the entropy at 298 K 1.2% (62), with nine in ten within about 6 and 4%, but one soft polar mode was 30% too low."}, "notes": ["The force constants are from frozen waves at 8 distinct wavevectors, on a superlattice that is at least 12 Å across.", "The LO–TO splitting is from Born charges and ε∞ found by perturbation theory with r²SCAN.", "The sums over the modes are given whether or not the crystal survives to each temperature, and leave out anharmonicity and thermal expansion.", "An instability between the calculated wavevectors could be missed, as could a weak one to a uniform strain.", "The Debye temperature is that of a Debye spectrum with the same mean frequency, and can lie far from the usual one, which rests on the sound waves.", "The dispersion's lines are in the reciprocal axes of the conventional cell, and run from Γ up to the wave that doubles the primitive cell. A point with * is interpolated, which is least sure for the lowest branches, and can make a real mode imaginary. At ζ = 0 the longitudinal modes have their shift for that direction.", "Wavevectors q are in the reciprocal axes of the conventional cell."], "caution": "Some of these results are doubtful; see the notes after them.", "structure": {"cell": {"a": 3.24, "c": 19.014}, "sites": [["Mo", "3a", 0, 0, 0], ["Se", "3a", 0, 0, 0.4223], ["S", "3a", 0, 0, 0.2534]], "relaxed_in": "r²SCAN+rVV10", "starting_structure": "a calculated one from the Open Quantum Materials Database"}, "values": {"has_imaginary_modes": false, "highest_frequency_cm-1": 443, "optical_frequencies_at_gamma_cm-1": [209, 209, 296, 353, 353, 442], "frequencies_at_zone_boundary_cm-1": {"q = (0, 0, 3/2)": [28, 28, 47, 207, 207, 294, 353, 353, 443], "q = (1/2, 0, 1/2)": [125, 148, 189, 235, 243, 284, 340, 356, 381], "q = (0, 1/2, 1)": [129, 154, 186, 233, 247, 280, 341, 356, 381]}, "dispersion_cm-1": {"(ζ, 0, 0)": {"ζ = 0": [0, 0, 0, 209, 210, 296, 353, 355, 442], "ζ = 3/8*": [118, 131, 184, 231, 245, 279, 343, 359, 385], "ζ = 3/4": [79, 95, 149, 221, 244, 279, 349, 359, 405], "ζ = 9/8*": [45, 59, 86, 211, 222, 288, 352, 356, 431], "ζ = 3/2": [129, 154, 186, 233, 247, 280, 341, 356, 381]}, "(ζ, ζ, 0)": {"ζ = 0": [0, 0, 0, 209, 210, 296, 353, 355, 442], "ζ = 1/6*": [98, 116, 157, 229, 243, 275, 350, 360, 395], "ζ = 1/4": [142, 158, 168, 237, 259, 267, 351, 357, 368], "ζ = 1/3*": [152, 158, 183, 236, 257, 276, 350, 356, 357], "ζ = 1/2": [129, 154, 186, 233, 247, 280, 341, 356, 381]}, "(0, 0, ζ)": {"ζ = 0": [0, 0, 0, 209, 209, 297, 353, 353, 443], "ζ = 3/8*": [11, 11, 18, 209, 209, 297, 353, 353, 443], "ζ = 3/4*": [20, 20, 33, 208, 208, 295, 353, 353, 443], "ζ = 9/8*": [26, 26, 44, 207, 207, 294, 353, 353, 443], "ζ = 3/2": [28, 28, 47, 207, 207, 294, 353, 353, 443]}}, "density_of_states": {"bin_width_cm-1": 25, "percent_of_modes": [0, 1, 2, 3, 5, 9, 7, 5, 4, 15, 6, 8, 0, 8, 17, 5, 2, 1]}, "mean_frequency_cm-1": 249, "mean_frequency_by_element_cm-1": {"Mo": 239, "Se": 193, "S": 314}, "debye_temperature_of_the_mean_frequency_K": 477, "widest_gap_cm-1": 43, "branch_groups": [{"branches": 3, "range_cm-1": [0, 189], "kinetic_energy_percent": {"Se": 51, "Mo": 39}}, {"branches": 3, "range_cm-1": [207, 297], "kinetic_energy_percent": {"Se": 46, "Mo": 30, "S": 23}}, {"branches": 3, "range_cm-1": [340, 443], "kinetic_energy_percent": {"S": 67, "Mo": 31}}], "zero_point_energy_meV_per_atom": 46.3, "vibrational_free_energy_meV_per_atom": {"50 K": 46, "100 K": 44, "200 K": 32, "298 K": 11, "600 K": -94, "1000 K": -292}, "vibrational_entropy_J_per_K_mol_atoms": {"50 K": 1.6, "100 K": 6.2, "200 K": 16.6, "298 K": 24.7, "600 K": 41.0, "1000 K": 53.4}, "isochoric_heat_capacity_J_per_K_mol_atoms": {"50 K": 3.5, "100 K": 10.5, "200 K": 18.9, "298 K": 21.8, "600 K": 24.1, "1000 K": 24.6}, "isochoric_specific_heat_at_298_K_J_per_g_K": 0.317, "mean_on_site_force_constant_N_per_m": {"Mo": 382, "Se": 196, "S": 200}, "rms_displacement_along_one_axis_at_298_K_Å": {"Mo": 0.067, "Se": 0.076, "S": 0.077}, "rms_displacement_along_one_axis_at_0_K_Å": {"Mo": 0.032, "Se": 0.037, "S": 0.045}, "rms_displacement_by_axis_at_298_K_Å": {"Mo": {"c": 0.079, "perpendicular to c": 0.06}, "Se": {"c": 0.082, "perpendicular to c": 0.072}, "S": {"c": 0.083, "perpendicular to c": 0.074}}}, "measured": ["Measured on MoSSe (P3m1): highest zone-centre phonon 442 cm⁻¹ (film, 1 layer, 10 K, Raman).", "Measured on MoSSe (Janus 2H-type monolayer, P3m1): highest zone-centre phonon 441 cm⁻¹ (monolayer, 298 K, Raman)."], "ground_state": {"method": "r²SCAN+rVV10", "program": "dft", "energy_above_hull_meV_per_atom": 7, "magnetic_order": "none"}, "notes_on_the_results": {"notes": ["The optical frequencies at Γ are without the shift of the longitudinal modes, which takes none above the highest.", "The zone's boundary is listed only where a wave doubles the cell. The softest mode there has 47% of its kinetic energy on Mo, 38% on Se and 15% on S, and moves the atoms mostly perpendicular to c.", "The displacements are rough, since they rest on long waves that slide layers, chains or molecules past one another.", "The remaining notes are on the crystal's structure and ground state.", "At its size, the gap in r²SCAN+rVV10 is typically 20 to 40% too narrow, by our tests, and can be under half the real one."]}, "run_times": {"this_property": ["r²SCAN+rVV10 single point (3 atoms, 1,600 k-points): 11 s on 4 vCPUs (AMD EPYC).", "r²SCAN+rVV10 single point, 43 runs: from 11 s (6 atoms, 800 k-points) to 41 s (12 atoms, 400 k-points) on 16 vCPUs (AMD EPYC), summing to 18 min.", "r²SCAN DFPT permittivity and Born charges with their ground state (3 atoms, 338 k-points, further k-points of its own for the field's response): 17 s on 4 vCPUs (AMD EPYC).", "phonopy, phonon spectrum and thermal properties from given force constants (3 atoms): 2 s on 4 vCPUs (AMD EPYC).", "phonopy, phonon density of states from given force constants (3 atoms): 2 s on 4 vCPUs (AMD EPYC).", "phonopy, phonon dispersion from given force constants (3 atoms): 1 s on 4 vCPUs (AMD EPYC).", "Together these used 4.8 vCPU-hours."]}}